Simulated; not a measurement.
{"formula": "CaFe4Al8", "space_group": "I4/mmm", "property": "magnetic ground state among collinear orders", "method": {"name": "r²SCAN", "program": "dft", "known_error": "On metals of V to Ni other than oxides and halides in our tests, it told rightly whether a magnet has a net moment or is an antiferromagnet in 82 of 96, made strong magnets' net moments 14% too large on average, and gave moments to 13 of 22 that have no magnetic order."}, "notes": ["The moments are spins alone, and a site's is that within a sphere whose radius is about 0.4 of its atom's shortest bond.", "A label such as Al1 counts that element's sites, in the structure's order.", "Moments that are too large can reverse the polarisation's sign, as they do in iron.", "In our tests r²SCAN made most magnetic metals' net moments too large, a few by over half. A weak moment can be several times too large, and even a large one may not be real."], "caution": "Some of these results are doubtful; see the notes after them.", "structure": {"cell": {"a": 8.749, "c": 5.033}, "sites": [["Ca", "2a", 0, 0, 0], ["Fe", "8f", 0.25, 0.25, 0.25], ["Al", "8i", 0.3389, 0, 0], ["Al", "8j", 0.2734, 0.5, 0]], "relaxed_in": "r²SCAN", "starting_structure": "a calculated one from the Materials Project"}, "values": {"magnetic_order": "ferromagnetic", "kind_of_order_is_decided_in_this_method": true, "net_moment_μB_per_formula_unit": 7.87, "magnetisation_T": 0.48, "site_moments_μB": {"Ca": -0.05, "Fe": 2.12, "Al1": -0.03, "Al2": -0.04}, "spin_polarisation_at_fermi_level_percent": -34, "list_of_orders": [{"order": "parallel spins", "energy_meV_per_magnetic_atom": 0}, {"order": "spins opposed in none of the Fe–Fe pairs at 2.52 Å, 1/4 at 4.37 Å and half at 6.19 Å", "energy_meV_per_magnetic_atom": 14.3}, {"order": "spins opposed in none of the Fe–Fe pairs at 2.52 Å, half at 4.37 Å and half at 6.19 Å", "energy_meV_per_magnetic_atom": 21}, {"order": "spins opposed in none of the Fe–Fe pairs at 2.52 Å, half at 4.37 Å and all at 6.19 Å", "energy_meV_per_magnetic_atom": 27}, {"order": "spins opposed in all of the Fe–Fe pairs at 2.52 Å, all at 4.37 Å and none at 6.19 Å", "energy_meV_per_magnetic_atom": 245}]}, "measured": ["The measured magnetic order is antiferromagnetic, in a canted C-type pattern, at 4 K, by neutron diffraction, on a powder (quoted by Marciniak et al., arXiv:2105.05064, 2021).", "A real order can be non-collinear, or repeat over a longer distance than any of the few arrangements that are calculated.", "Measured: ordered moment 0.714 μB (for Fe, 4 K, neutron powder diffraction)."], "ground_state": {"method": "r²SCAN", "program": "dft", "energy_above_hull_meV_per_atom": 0}, "notes_on_the_results": {"notes": ["By their coarse meshes of k-points, the list's energies can be several meV off.", "The polarisation is averaged over about 0.1 eV, and is negative since it favours the minority spin.", "This is the lowest state found from 16 collinear starts. The list's distances and energies, per Fe, are from rougher runs with fewer k-points, on the structure relaxed from parallel spins. With the two compared states relaxed and with the full k-points, the best other state of short period lies 26 meV per Fe higher. An order that turns over less often, as with two layers up and two down, lies closer to parallel spins, at +14.0 meV per Fe with the full k-points, but isn't counted as the best other state. The list leaves out further states, from +28 up."]}}